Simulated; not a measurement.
{"formula": "BiSeI", "space_group": "Pnma", "property": "relaxed structure and ground state", "method": {"name": "r²SCAN", "program": "VASP 6.6.1", "in_general": "The crystal is relaxed with density functional theory in VASP, a plane-wave PAW code, using r²SCAN, a meta-GGA functional, with spin. DFT starts from a learned potential's guess (PET-MAD or PET-OMat) where that lies near the starting structure, and from the starting structure too where the guess goes far. A few collinear magnetic orders are tried wherever a moment survives, and the relaxation keeps the starting symmetry unless such an order lowers it. All this is at 0 K, for perfectly ordered crystals, without zero-point energy, spin–orbit coupling, a Hubbard U or long-range dispersion forces. VASP gives the energies, forces and stresses, and our own optimiser moves the atoms and the cell, with the stress corrected for the finite cutoff.", "caveats": ["Spin–orbit coupling, which is left out, may narrow this gap. In our tests on 266 insulators with bismuth, pooled over methods from PBE and r²SCAN to hybrids and G₀W₀, it took 0.45 eV off the gap in the median, and up to 1.7."]}, "structure": {"cell": {"a": 8.956, "b": 4.256, "c": 11.05}, "sites": [["Bi", "4c", 0.1144, 0.25, 0.1282], ["Se", "4c", 0.3306, 0.25, 0.4587], ["I", "4c", 0.022, 0.25, 0.6813]], "relaxed_in": "r²SCAN", "starting_structure": "a measured one from the Crystallography Open Database", "before_relaxation": {"space_group": "Pnma", "cell": {"a": 8.697, "b": 4.221, "c": 10.574}, "sites": [["Bi", "4c", 0.1285, 0.25, 0.1275], ["Se", "4c", 0.3306, 0.25, 0.4485], ["I", "4c", 0.0149, 0.25, 0.6718]]}}, "values": {"volume_Å3_per_atom": 35.1, "density_g_per_cm3": 6.54, "formation_energy_eV_per_atom": -0.484, "cohesive_energy_eV_per_atom": 2.5, "band_gap_eV": 1.88, "least_direct_gap_eV": 1.89, "magnetic_order": "none"}, "measured": ["Measured at an unlisted temperature: a = 8.697 Å, b = 4.221 Å and c = 10.574 Å (Braun and DiSalvo, Acta Crystallographica C, 2000; COD 2010577). The relaxed volume is 8.5% larger. In the measured cell, the relaxed fractional coordinates put every atom within 0.13 Å of its measured place."], "notes_on_the_results": {"notes": ["Relaxed BiSeI: space group Pnma, 12 atoms in the primitive cell, 35.10 Å³ per atom, 6.54 g/cm³", "Neighbours: Bi has 3 Se (1 at 2.72 and 2 at 2.88 Å) and 2 I at 3.23 Å. Se has 3 Bi (1 at 2.72 and 2 at 2.88 Å). I has 2 Bi at 3.23 Å (82° apart).", "The strongest bonds, judged by their lengths, form chains, and the shortest contact between those is Se–I at 3.70 Å.", "Formation energy: −0.484 eV per atom, from rhombohedral Bi (space group R-3m), trigonal Se (space group P3_121) and solid I₂ (space group Cmce).", "Magnetism: no moments survive from a start with parallel spins.", "Band gap (r²SCAN): 1.88 eV, indirect, from a point near k = (0, 0, 0.4) to a point near k = (0.29, 0, 0.37). At their nearest, the two edges' k-points lie 0.21 Å⁻¹ apart. The least direct gap is 1.89 eV, at a point near k = (0.28, 0, 0.35). Spin–orbit coupling, which is left out, may narrow this gap. In our tests on 266 insulators with bismuth, pooled over methods from PBE and r²SCAN to hybrids and G₀W₀, it took 0.45 eV off the gap in the median, and up to 1.7. Here k is in the reciprocal axes of the conventional cell."]}, "run_times": {"this_calculation": ["VASP, r²SCAN single point (12 atoms, 12 k-points, spin-polarised, light settings): 4.2 min on 4 vCPUs (Intel Xeon).", "The learned potential PET-OMat, finite-difference Hessian to precondition DFT's relaxation, 2 runs (12 atoms): 7 to 8 s each on 4 vCPUs (AMD EPYC).", "VASP, r²SCAN relaxation (12 atoms, 12 k-points, 4 steps): 9.5 min on 4 vCPUs (Intel Xeon).", "VASP, r²SCAN relaxation (12 atoms, 60 k-points, 3 steps): 5.3 min on 16 vCPUs (AMD EPYC).", "VASP, r²SCAN single point with band energies (12 atoms, 30 k-points, bands at 173 k-points): 6.7 min on 16 vCPUs (AMD EPYC).", "Together these used 4.1 vCPU-hours."]}}